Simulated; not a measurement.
{"formula": "Cs2CuBrCl3", "space_group": "I4mm", "property": "altermagnetism and spin splitting", "method": {"name": "r²SCAN+U+rVV10 (U = 3 eV on Cu)", "program": "dft", "known_error": "Its classing of a given order agreed with a second analysis for all 137 antiferromagnets in our tests, so it is as sure as the calculated order and structure."}, "notes": ["In the calculated order, spins are opposed in all of the Cu–Cu pairs at 5.14 Å and in none at 7.27 Å. The real crystal's pattern can be another.", "The remaining notes are on the crystal's structure and ground state.", "In our tests on five chlorides and bromides, the gap in r²SCAN with a U was up to 1.5 eV too narrow.", "r²SCAN+U+rVV10 can choose the wrong magnetic order, or give one to a crystal that really has none."], "structure": {"cell": {"a": 5.144, "c": 16.367}, "sites": [["Cs", "2a", 0, 0, 0], ["Cs", "2a", 0, 0, 0.2771], ["Cu", "2a", 0, 0, 0.634], ["Br", "2a", 0, 0, 0.7831], ["Cl", "2a", 0, 0, 0.4948], ["Cl", "4b", 0, 0.5, 0.1365]], "relaxed_in": "r²SCAN+U+rVV10 (U = 3 eV on Cu)", "starting_structure": "a calculated one from the Materials Project"}, "values": {"is_altermagnet": false, "largest_spin_moment_within_a_sphere_μB": 0.56}, "ground_state": {"method": "r²SCAN+U+rVV10", "program": "dft", "energy_above_hull_meV_per_atom": 33, "magnetic_order": "antiferromagnetic"}, "notes_on_the_results": {"notes": ["It isn't an altermagnet, since a translation takes one spin's atoms to the other's, which makes the two spins' bands the same at every k-point. None of the orders that were searched is one."]}}